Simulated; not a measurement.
{"formula": "WCrMn2Fe2Al2", "space_group": "P-4m2", "property": "relaxed structure and formation energy", "method": {"name": "r²SCAN", "program": "dft", "known_error": "On magnetic metals in our tests, it missed measured formation enthalpies by 0.08 eV per atom and volumes by 2% on average. Its competing phases and elements may have used any of our builds. Put on one zero, their energies agreed within 0.13 meV per atom in nine of ten, but about one magnetic run in fifty ended in another state."}, "notes": ["A learned potential took the relaxation's first steps, and DFT finished it. No distortion of lower symmetry was looked for, except any that an order of spins or orbitals brings, so the crystal may be unstable against one.", "The values with spin–orbit coupling rest on a further run, with no atom moved and the spins started along c. All the others leave it out.", "The hull is built from a list of measured and predicted phases of these elements, in the same method. Most of those were relaxed by a learned potential and then loosely by DFT, which in a few left the potential's cell as it was.", "In our tests the cohesive energies of 22 transition metals missed by 0.4 eV per atom on average, and a compound carries its elements' errors in proportion.", "The states at the Fermi level are averaged over about 0.1 eV.", "A label such as Al1 counts that element's sites, in the structure's order.", "Our list of phases has no other structure of this formula, so none was compared.", "r²SCAN puts the magnetic metals Cr, Fe and Co too low in energy beside many of their compounds, so one that has been made can seem unstable, most of all where that element is among its competing phases. In our tests, the formation energies of CoSb, Co₂P, Zr₂Co, HfCo₂, FeGe, FeSi and Cr₃Si lay about 0.1 to 0.2 eV per atom above measured ones, but those of Pt's alloys with Cr or Fe (CrPt₃, FePt, FePt₃ and Fe₃Pt) lay about as far below.", "r²SCAN can give a metal moments that are too large, or that the real one lacks, and can choose the wrong order."], "values": {"formation_energy_eV_per_atom": -0.064, "energy_above_hull_meV_per_atom": 112, "cohesive_energy_eV_per_atom": 4.37, "band_gap_eV": 0.0, "states_at_fermi_level_per_eV_per_atom": 0.83, "unenhanced_sommerfeld_coefficient_mJ_per_K2_per_mol_of_atoms": 1.97, "density_g_per_cm3": 7.83, "volume_Å3_per_atom": 13.56, "magnetic_order": "antiferromagnetic", "kind_of_order_is_decided_in_this_method": true, "net_moment_μB_per_formula_unit": 0.0, "formation_energy_with_spin_orbit_eV_per_atom": -0.058, "band_gap_with_spin_orbit_eV": 0.0, "states_at_fermi_level_with_spin_orbit_per_eV_per_atom": 0.83, "dimensions_of_bonding": 3, "is_polar": false, "nearest_neighbours_Å": {"Fe–Al": 2.57, "W–Fe": 2.57, "Cr–Mn": 2.58, "Mn–Al": 2.58}, "neighbours": {"W": "4 Fe at 2.57 Å, 4 Mn at 2.62 Å and 6 Al (4 at 2.96 and 2 at 3.10 Å)", "Cr": "4 Mn at 2.58 Å, 4 Fe at 2.63 Å and 4 Al at 2.96 Å", "Mn": "2 Cr at 2.58 Å, 4 Al (2 at 2.58 and 2 at 2.62 Å), 2 W at 2.62 Å and 4 Fe at 2.96 Å", "Fe": "2 W at 2.57 Å, 4 Al (2 at 2.57 and 2 at 2.63 Å), 2 Cr at 2.63 Å and 4 Mn at 2.96 Å", "Al1": "4 Fe at 2.57 Å, 4 Mn at 2.62 Å and 4 W at 2.96 Å", "Al2": "4 Mn at 2.58 Å, 4 Fe at 2.63 Å, 4 Cr at 2.96 Å and 2 W at 3.10 Å"}, "lowest_mixture_of_other_formulas": [{"formula": "Fe3Al", "space_group": "R-3m", "share_of_atoms": 0.333, "formation_energy_eV_per_atom": -0.188, "structure_is_from": "our own calculations"}, {"formula": "Mn2CrAl", "space_group": "Fm-3m", "share_of_atoms": 0.333, "formation_energy_eV_per_atom": -0.176, "structure_is_from": "the Materials Project"}, {"formula": "MnAl", "space_group": "P4/mmm", "share_of_atoms": 0.167, "formation_energy_eV_per_atom": -0.324, "structure_is_from": "the Materials Project"}, {"formula": "W", "share_of_atoms": 0.125}, {"formula": "Cr", "share_of_atoms": 0.042}], "energy_above_that_mixture_meV_per_atom": 112}, "structure": {"cell": {"a": 4.184, "c": 6.2}, "sites": [["W", "1a", 0, 0, 0], ["Cr", "1c", 0.5, 0.5, 0.5], ["Mn", "2g", 0, 0.5, 0.2554], ["Fe", "2g", 0, 0.5, 0.7583], ["Al", "1b", 0.5, 0.5, 0], ["Al", "1d", 0, 0, 0.5]], "relaxed_in": "r²SCAN", "before_relaxation": {"source": "a calculated one from the Open Quantum Materials Database", "space_group": "P-4m2", "cell": {"a": 4.074, "c": 5.762}, "sites": [["W", "1a", 0, 0, 0], ["Cr", "1c", 0.5, 0.5, 0.5], ["Mn", "2g", 0, 0.5, 0.2598], ["Fe", "2g", 0, 0.5, 0.7449], ["Al", "1b", 0.5, 0.5, 0], ["Al", "1d", 0, 0, 0.5]]}}, "notes_on_the_results": {"notes": ["The formation energy is relative to bcc W, antiferromagnetic bcc Cr, antiferromagnetic δ-Mn (lower in r²SCAN than its usual form), ferromagnetic bcc Fe and fcc Al."]}, "run_times": {"relaxation_and_ground_state": ["The learned potential PET-OMat, first guess at the structure, which DFT may not use (8 atoms): 8 s on 4 vCPUs (AMD EPYC).", "r²SCAN single point, 3 runs (8 atoms, spin-polarised): from 98 s (96 k-points) to 2.9 min (392 k-points, light settings) on 4 vCPUs (AMD EPYC), summing to 6.3 min.", "r²SCAN relaxation, 8 runs (spin-polarised): from 12 s (8 atoms, 360 k-points, 4 steps) to 71 s (16 atoms, 180 k-points, 7 steps) on 16 vCPUs, summing to 4.1 min.", "r²SCAN single point, 26 runs (spin-polarised): from 15 s (8 atoms, 392 k-points, light settings) to 94 s (16 atoms, 196 k-points, light settings) on 4 vCPUs (AMD EPYC), summing to 13 min.", "r²SCAN single point, 5 runs (16 atoms, spin-polarised): from 20 s (200 k-points, light settings) to 28 s (392 k-points) on 16 vCPUs (AMD EPYC), summing to 1.9 min.", "r²SCAN single point with band energies (16 atoms, 392 k-points, bands at 121 k-points, spin-polarised): 41 s on 16 vCPUs (AMD EPYC).", "r²SCAN single point with density of states (16 atoms, 147 k-points, 1,176-point k-mesh for the density of states, spin-polarised): 30 s on 16 vCPUs (AMD EPYC).", "r²SCAN+SOC single point with density of states (16 atoms, 147 k-points, 1,176-point k-mesh for the density of states): 86 s on 16 vCPUs (AMD EPYC).", "Together these used 3.6 vCPU-hours."]}}